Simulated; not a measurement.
{"formula": "Mn5SiB2", "space_group": "I4/mcm", "property": "pair of antisites", "of": {"defect": "B and Si on each other's sites", "charge": 0}, "method": {"name": "r²SCAN supercell, relaxed in a fixed cell", "program": "dft", "known_error": "It wasn't checked against measurement; in seven tests a larger cell changed it by up to 0.34 eV, and may change it by more where the two atoms aren't neighbours or leave their sites."}, "notes": ["Those differ slightly, which adds to the error of any difference between the runs, and can by itself fail a check.", "Two nearby atoms of unlike elements, from among B, Mn and Si, were exchanged in a ferromagnetic supercell of 80 atoms that repeats every 10.2 Å, and all atoms were relaxed in the fixed cell.", "An element's sites are numbered in the order in which the structure lists them.", "The remaining notes are on the crystal's structure and ground state.", "r²SCAN can give a metal moments that are too large, or that the real one lacks, and can choose the wrong order."], "structure": {"cell": {"a": 5.585, "c": 10.398}, "sites": [["Mn", "4c", 0, 0, 0], ["Mn", "16l", 0.1698, 0.6698, 0.1363], ["Si", "4a", 0, 0, 0.25], ["B", "8h", 0.3816, 0.8816, 0]], "relaxed_in": "r²SCAN", "starting_structure": "a calculated one from the Materials Project"}, "values": {"energy_to_exchange_two_nearby_atoms_eV": 1.58}, "ground_state": {"method": "r²SCAN", "program": "dft", "energy_above_hull_meV_per_atom": 28, "magnetic_order": "ferromagnetic"}, "notes_on_the_results": {"notes": ["The cheapest pair that stays exchanged is B–Si (3.43 Å), whose exchange takes 1.58 eV.", "The mean distance to the atoms that were nearest to each site goes from 1.87 to 2.07 Å with Si on B's site (1 B) and from 2.43 to 2.36 Å with B on Si's site (10 Mn, which end at 2.28 to 2.63 Å).", "A learned potential (PET-OMat) gave DFT its first guesses, and found no other low minimum by pushing the atoms around this pair, leaving aside any in which it goes back. Also relaxed: B–Mn2 (3.80 Å), 4.19 eV higher; B–Mn2 (3.82 Å), 4.29 eV higher. The calculation didn't finish for B–Mn2 (4.23 Å) and B–Mn2 (4.22 Å), which might be lower. B–Mn2 (2.19 Å) and B–Mn2 (2.16 Å) don't count, since on relaxing one of the two atoms goes back to its own site. Further pairs were relaxed only with that potential, which puts Mn1–Si (2.60 Å), Mn2–Si (2.39 Å) and B–Mn1 (2.23 Å) higher, though it can misrank them."]}, "run_times": {"this_property": ["The learned potential PET-OMat, relaxations of a supercell with an antisite pair, 2 runs (80 atoms): 37 s (6 defect positions) and 1.9 min (4 defect positions) on 16 vCPUs (AMD EPYC).", "r²SCAN relaxation in a fixed cell, 4 runs (80 atoms, 3×3×3 k-mesh, spin-polarised): from 5.4 min (4 steps) to 17 min (20 steps) on 16 vCPUs (AMD EPYC), summing to 34 min.", "r²SCAN relaxation in a fixed cell, 2 runs (80 atoms, 3×3×3 k-mesh, spin-polarised): 56 min (5 steps) and 3.1 h (13 steps) on 16 vCPUs (AMD EPYC).", "r²SCAN relaxation in a fixed cell (80 atoms, 3×3×3 k-mesh, spin-polarised, 7 steps): 4.1 h on 32 vCPUs (Intel Xeon).", "r²SCAN single point, 2 runs (spin-polarised): 2.5 min (16 atoms, 960 k-points) and 3.0 min (80 atoms, 3×3×3 k-mesh) on 16 vCPUs (AMD EPYC).", "r²SCAN single point (16 atoms, 135 k-points, spin-polarised): 23 s on 4 vCPUs (AMD EPYC).", "r²SCAN single point, 3 runs (80 atoms, 192 k-points, spin-polarised): 10 to 17 min each on 32 vCPUs (AMD EPYC), summing to 40 min.", "r²SCAN single point, with its SCF unconverged, 3 runs (80 atoms, 3×3×3 k-mesh, spin-polarised): 38 to 61 min each on 16 vCPUs (AMD EPYC), summing to 2.4 h.", "r²SCAN single point, 3 runs (80 atoms, 3×3×3 k-mesh, spin-polarised): 35 to 59 min each on 32 vCPUs (Intel Xeon), summing to 2.5 h.", "r²SCAN relaxation in a fixed cell, with its SCF unconverged, 5 runs (80 atoms, 3×3×3 k-mesh, spin-polarised): 34 to 88 min each on 16 vCPUs (AMD EPYC), summing to 4.7 h.", "r²SCAN relaxation in a fixed cell, out of memory, 2 runs (80 atoms, 3×3×3 k-mesh, spin-polarised): 6 s each on 32 vCPUs (AMD EPYC).", "Together these used 422 vCPU-hours.", "Its runs, timed or not, include those on the perfect crystal."]}}